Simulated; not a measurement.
{"formula": "LiTl2UCl6", "space_group": "P2_1/c", "property": "relaxed structure and formation energy", "method": {"name": "r²SCAN+U (U = 1 eV on uranium)", "program": "dft", "known_error": "On oxides and halides of Ce and uranium in our tests, it missed measured formation enthalpies by 0.04 eV per atom on average."}, "notes": ["A learned potential took the relaxation's first steps, and DFT finished it. No distortion of lower symmetry was looked for, except any that an order of spins or orbitals brings, so the crystal may be unstable against one.", "The values with spin–orbit coupling rest on a further run, with no atom moved and the spins started along c. All the others leave it out.", "The hull is built from a list of measured and predicted phases of these elements, in the same method. Most of those were relaxed by a learned potential and then loosely by DFT, which in a few left the potential's cell as it was.", "The energies of the metals with a U, and of O₂, F₂ and Cl₂, each have a shift that is fitted to measured formation enthalpies.", "A label such as Cl1 counts that element's sites, in the structure's order.", "The formation energy is relative to bcc Li, hcp Tl, uranium's fitted energy and Cl₂'s fitted energy.", "Our list of phases has no other structure of this formula, so none was compared.", "The moments on uranium are the spins alone, without the orbital moment, which opposes the spin and is usually as large or larger. The real moments on uranium, and their order, may be quite different, or they may vanish.", "Uranium has no stable isotope, so this crystal is radioactive.", "The formation energy isn't corrected for spin–orbit coupling.", "In our tests on UO₂, CeO₂ and CeF₃, the gap in r²SCAN+U was about 1 to 3 eV too narrow (against the measured gaps in Chen and Kaltsoyannis, J. Phys. Chem. C 126, 11426, 2022; Lukens et al., Chemical Science, 2023; and Itoh et al., Journal of Luminescence, 2009).", "With spin–orbit coupling a gap in r²SCAN+U is usually too narrow, so it needn't be nearer the real one than the gap without.", "r²SCAN+U can choose the wrong magnetic order, or give one to a crystal that really has none."], "caution": "Some of these results are doubtful; see the notes after them.", "values": {"formation_energy_eV_per_atom": -1.789, "energy_above_hull_meV_per_atom": 39, "band_gap_eV": 2.05, "gap_is_direct": true, "least_direct_gap_eV": 2.05, "density_g_per_cm3": 5.07, "volume_Å3_per_atom": 28.38, "magnetic_order": "ferromagnetic", "kind_of_order_is_decided_in_this_method": false, "net_moment_μB_per_formula_unit": 3.0, "band_gap_with_spin_orbit_eV": 1.51, "dimensions_of_bonding": 3, "is_polar": false, "nearest_neighbours_Å": {"Li–Cl": 2.58, "U–Cl": 2.76, "Tl–Cl": 3.21}, "neighbours": {"Li": "6 Cl (2 at 2.58, 2 at 2.62 and 2 at 2.63 Å) [LiCl₆ octahedron]", "Tl": "8 Cl at 3.21 to 3.62 Å [1 more Cl at 4.15 Å]", "U": "6 Cl at 2.76 Å [UCl₆ octahedron]", "Cl1": "1 Li at 2.63 Å, 1 U at 2.76 Å and 3 Tl (1 at 3.23, 1 at 3.50 and 1 at 3.53 Å)", "Cl2": "1 Li at 2.62 Å, 1 U at 2.76 Å and 3 Tl (1 at 3.24, 1 at 3.46 and 1 at 3.62 Å)", "Cl3": "1 Li at 2.58 Å, 1 U at 2.76 Å and 2 Tl at 3.21 and 3.26 Å"}, "lowest_mixture_of_other_formulas": [{"formula": "Tl2UCl5", "space_group": "Pnma", "share_of_atoms": 0.8, "formation_energy_eV_per_atom": -1.771, "structure_is_from": "Alexandria"}, {"formula": "LiCl", "space_group": "Fm-3m", "share_of_atoms": 0.2, "formation_energy_eV_per_atom": -2.059, "structure_is_from": "the Materials Project"}], "energy_above_that_mixture_meV_per_atom": 39}, "structure": {"cell": {"a": 7.27, "b": 7.504, "c": 12.646, "beta": 124.64}, "sites": [["Li", "2a", 0, 0, 0], ["Tl", "4e", 0.2307, 0.0612, 0.7472], ["U", "2d", 0.5, 0, 0.5], ["Cl", "4e", 0.152, 0.2092, 0.4591], ["Cl", "4e", 0.2507, 0.6974, 0.459], ["Cl", "4e", 0.3225, 0.0145, 0.2407]], "relaxed_in": "r²SCAN+U (U = 1 eV on uranium)", "before_relaxation": {"source": "a calculated one from the Alexandria database", "space_group": "P2_1/c", "cell": {"a": 7.322, "b": 7.533, "c": 12.706, "beta": 124.81}, "sites": [["Li", "2a", 0, 0, 0], ["Tl", "4e", 0.2324, 0.0595, 0.7471], ["U", "2d", 0.5, 0, 0.5], ["Cl", "4e", 0.157, 0.2098, 0.4592], ["Cl", "4e", 0.251, 0.7015, 0.4597], ["Cl", "4e", 0.3221, 0.0164, 0.242]]}}, "notes_on_the_results": {"notes": ["Through its 6 Cl, Li shares faces with 2 Tl, edges with 4 Tl, and corners with 2 Tl and 6 U. Through its 8 Cl, Tl shares faces with 1 Li and 1 U, edges with 2 Li, 4 Tl and 2 U, and corners with 1 Li, 6 Tl and 1 U. Through its 6 Cl, U shares faces with 2 Tl, edges with 4 Tl, and corners with 6 Li and 2 Tl.", "The magnetic order is undecided, since the lowest states are too close to rank with confidence. The spins lie 7.3 Å or more apart and hardly couple, so they would be paramagnetic at all but the lowest temperatures.", "The gap depends on the order: in r²SCAN+U and on the same k-points, another state, with opposed spins and no net moment, has a gap that is 0.05 eV wider.", "Occupations of the f shells' natural orbitals, out of 1 for each spin, with U = 1 eV on uranium: U, majority 1.00 × 3, 0.04 × 3, 0.00 and minority 0.04 × 3, 0.01 × 3, 0.00. These 5f orbitals are found without spin–orbit coupling, which would mix them, so the real states are combinations of them.", "The electrons with a U may settle in several states, and this is the lowest that a search found in this cell.", "The band gap is direct, at the zone-boundary point k = (0.5, 0, 0). Both edges of the gap belong to the majority spin. Here k is in the reciprocal axes of the conventional cell."]}, "run_times": {"relaxation_and_ground_state": ["The learned potential PET-OMat, first guess at the structure, which DFT may not use (20 atoms): 12 s on 4 vCPUs (AMD EPYC).", "r²SCAN+U single point, 6 runs (spin-polarised): from 16 s (40 atoms, 8 k-points, light settings) to 89 s (20 atoms, 24 k-points) on 16 vCPUs, summing to 4.0 min.", "r²SCAN+U single point, 7 runs (20 atoms, light settings): from 28 s (12 k-points) to 85 s (16 k-points, spin-polarised) on 4 vCPUs (Intel Xeon), summing to 6.4 min.", "r²SCAN+U search for the lowest filling of the orbitals, 2 runs (20 atoms, 4 k-points, spin-polarised, light settings): 31 s to 2.6 min each on 4 vCPUs (Intel Xeon).", "r²SCAN+U relaxation, 4 runs (spin-polarised): from 3.0 min (20 atoms, 72 k-points, 2 steps) to 11 min (40 atoms, 36 k-points, 2 steps) on 16 vCPUs (Intel Xeon), summing to 23 min.", "r²SCAN+U single point with band energies, 3 runs (20 atoms, spin-polarised): from 40 s (12 k-points, bands at 16 k-points) to 87 s (72 k-points, bands at 54 k-points) on 16 vCPUs (Intel Xeon), summing to 3.3 min.", "r²SCAN+U+SOC single point with band energies, 2 runs (20 atoms, 12 k-points): 5.0 min (bands at 16 k-points) and 38 min (with a search for the band edges over many further k-points) on 16 vCPUs (Intel Xeon).", "Together these used 20 vCPU-hours."]}}